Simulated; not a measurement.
{"formula": "V5Ru6Pt", "space_group": "Immm", "property": "relaxed structure and formation energy", "method": {"name": "r²SCAN", "program": "dft", "known_error": "On alloys and other crystals with few anions or none in our tests, it missed measured formation enthalpies by 0.05 eV per atom and volumes by 1.5% on average. Its competing phases and elements may have used any of our builds. Put on one zero, their energies agreed within 0.13 meV per atom in nine of ten, but about one magnetic run in fifty ended in another state."}, "notes": ["A learned potential took the relaxation's first steps, and DFT finished it. No distortion of lower symmetry was looked for, except any that an order of spins or orbitals brings, so the crystal may be unstable against one.", "The values with spin–orbit coupling rest on a further run, with no atom moved. All the others leave it out.", "The hull is built from a list of measured and predicted phases of these elements, in the same method. Most of those were relaxed by a learned potential and then loosely by DFT, which in a few left the potential's cell as it was.", "In our tests the cohesive energies of 22 transition metals missed by 0.4 eV per atom on average, and a compound carries its elements' errors in proportion.", "The states at the Fermi level are averaged over about 0.1 eV.", "A label such as V1 counts that element's sites, in the structure's order.", "The formation energy is relative to bcc V, hcp Ru and fcc Pt.", "Our list of phases has no other structure of this formula, so none was compared."], "values": {"formation_energy_eV_per_atom": -0.291, "energy_above_hull_meV_per_atom": 71, "cohesive_energy_eV_per_atom": 5.86, "band_gap_eV": 0.0, "states_at_fermi_level_per_eV_per_atom": 0.76, "unenhanced_sommerfeld_coefficient_mJ_per_K2_per_mol_of_atoms": 1.79, "density_g_per_cm3": 10.76, "volume_Å3_per_atom": 13.58, "magnetic_order": "none", "formation_energy_with_spin_orbit_eV_per_atom": -0.291, "band_gap_with_spin_orbit_eV": 0.0, "states_at_fermi_level_with_spin_orbit_per_eV_per_atom": 0.75, "dimensions_of_bonding": 3, "is_polar": false, "nearest_neighbours_Å": {"V–Ru": 2.49, "V–Pt": 2.7}, "neighbours": {"V1": "8 Ru (4 at 2.49 and 4 at 2.55 Å) and 4 V at 3.02 Å", "V2": "8 Ru (2 at 2.56, 2 at 2.70 and 4 at 2.73 Å), 2 Pt at 2.70 Å and 4 V (2 at 2.93 and 2 at 3.30 Å)", "V3": "8 Ru (6 at 2.53 and 2 at 2.64 Å) and 6 V (2 at 2.93, 2 at 3.02 and 2 at 3.30 Å)", "Ru1": "6 V (2 at 2.49, 2 at 2.56 and 2 at 2.64 Å), 2 Pt at 2.76 Å and 5 Ru (1 at 2.83 and 4 at 2.91 Å)", "Ru2": "7 V at 2.53 to 2.73 Å, 1 Pt at 2.74 Å and 5 Ru (2 at 2.84, 2 at 2.91 and 1 at 2.97 Å)", "Pt": "4 V at 2.70 Å and 8 Ru (4 at 2.74 and 4 at 2.76 Å) [cuboctahedron]"}, "lowest_mixture_of_other_formulas": [{"formula": "V3Ru5", "space_group": "Pbam", "share_of_atoms": 0.75, "formation_energy_eV_per_atom": -0.29, "structure_is_by_analogy": true}, {"formula": "VPt", "space_group": "Pmma", "share_of_atoms": 0.167, "formation_energy_eV_per_atom": -0.678, "structure_is_from": "the Materials Project"}, {"formula": "V5Ru3", "space_group": "Cmmm", "share_of_atoms": 0.083, "formation_energy_eV_per_atom": -0.367, "structure_is_from": "Alexandria"}], "energy_above_that_mixture_meV_per_atom": 71}, "structure": {"cell": {"a": 4.087, "b": 6.54, "c": 12.195}, "sites": [["V", "2a", 0, 0, 0], ["V", "4i", 0, 0, 0.3552], ["V", "4j", 0.5, 0, 0.1828], ["Ru", "4h", 0, 0.2833, 0.5], ["Ru", "8l", 0, 0.227, 0.1703], ["Pt", "2d", 0.5, 0, 0.5]], "relaxed_in": "r²SCAN", "before_relaxation": {"source": "a calculated one from the Alexandria database", "space_group": "Immm", "cell": {"a": 4.096, "b": 6.661, "c": 12.229}, "sites": [["V", "2a", 0, 0, 0], ["V", "4i", 0, 0, 0.3551], ["V", "4j", 0.5, 0, 0.1842], ["Ru", "4h", 0, 0.283, 0.5], ["Ru", "8l", 0, 0.2277, 0.1696], ["Pt", "2d", 0.5, 0, 0.5]]}}, "notes_on_the_results": {"notes": ["No lower state came from starting with parallel or opposed spins."]}, "run_times": {"relaxation_and_ground_state": ["The learned potential PET-OMat, first guess at the structure, which DFT may not use (12 atoms): 13 s on 4 vCPUs (AMD EPYC).", "r²SCAN single point, 10 runs (12 atoms): from 15 s (192 k-points, light settings) to 55 s (192 k-points, spin-polarised, light settings) on 4 vCPUs (Intel Xeon), summing to 5.5 min.", "r²SCAN single point, 2 runs (24 atoms, spin-polarised, light settings): 21 s (96 k-points) and 29 s (120 k-points) on 16 vCPUs (AMD EPYC).", "r²SCAN relaxation (12 atoms, 243 k-points, 7 steps): 14 s on 16 vCPUs (AMD EPYC).", "r²SCAN single point with band energies (12 atoms, 300 k-points, bands at 233 k-points): 16 s on 16 vCPUs (AMD EPYC).", "r²SCAN single point with density of states (12 atoms, 135 k-points, 1,080-point k-mesh for the density of states): 13 s on 16 vCPUs (AMD EPYC).", "r²SCAN+SOC single point with density of states (12 atoms, 135 k-points, 1,080-point k-mesh for the density of states): 47 s on 16 vCPUs (AMD EPYC).", "Together these used 60 vCPU-minutes."]}}